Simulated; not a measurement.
{"formula": "Sc3ZrIn", "space_group": "C2/m", "property": "plasma frequency and Fermi velocity", "method": {"name": "r²SCAN", "program": "The DFT code and BoltzTraP2 26.3.1", "known_error": "In our tests on 28 metals, its plasma frequencies missed the measured ones by 13% in the median and were mostly too high, most of all in the magnets Fe and FeSn, at 1.7 and 2.6 times the measured."}, "notes": ["BoltzTraP2 interpolated the bands from 770 irreducible k-points. The sums over the Fermi surface are at 300 K, without spin–orbit coupling. The plasma frequency is Drude's, unscreened. All electrons are taken to have one mean free path λ, which isn't calculated. Correlations that make electrons heavier are left out.", "These are the figures of the magnetic order that is given, and can change much with that order.", "The remaining notes are on the crystal's structure and ground state.", "r²SCAN can give a metal moments that are too large, or that the real one lacks, and can choose the wrong order."], "caution": "The crystal's structure or ground state is in some doubt; see the notes after the results.", "structure": {"cell": {"a": 18.767, "b": 3.374, "c": 7.64, "beta": 103.03}, "sites": [["Sc", "4i", -0.0052, 0, 0.2876], ["Sc", "4i", 0.2018, 0, 0.3213], ["Sc", "4i", 0.1872, 0, 0.8699], ["Zr", "4i", 0.4189, 0, 0.9475], ["In", "4i", 0.383, 0, 0.463]], "relaxed_in": "r²SCAN", "starting_structure": "a calculated one from the Alexandria database"}, "values": {"plasma_frequency_eV": 2.47, "rms_fermi_velocity_1e5_m_per_s": 2.64, "resistivity_times_mean_free_path_1e-16_ohm_m2": 23.6, "lowest_plasma_frequency_eV": 1.56, "highest_plasma_frequency_eV": 3.51, "resistivity_times_mean_free_path_along_best_axis_1e-16_ohm_m2": 13.3, "resistivity_times_mean_free_path_along_worst_axis_1e-16_ohm_m2": 46.1, "spin_polarisation_of_current_percent": 14}, "ground_state": {"method": "r²SCAN", "program": "dft", "energy_above_hull_meV_per_atom": 75, "magnetic_order": "ferromagnetic", "kind_of_order_is_decided_in_this_method": false}, "notes_on_the_results": {"notes": ["The plasma frequency is 3.51 eV along b, 1.88 at 18° from c and 1.56 at 18° from the normal to the bc plane, with a root mean square of 2.47.", "The resistivity times λ is 13.3 × 10⁻¹⁶ Ω m² along b, 32.8 at 15° from c and 46.1 at 15° from the normal to the bc plane, with a harmonic mean of 23.6.", "The mean plasma frequency is 1.86 eV for the majority spin and 1.62 eV for the minority spin, which add in squares. In these sums the two spins have 0.51 and 0.27 states per eV and atom, with root-mean-square velocities of 2.47 and 2.94 × 10⁵ m/s. With one relaxation time, the current's spin polarisation is 14%, in favour of the majority spin.", "The remaining notes are on the crystal's structure and ground state.", "The magnetic order is undecided, since the lowest states are too close to rank with confidence."]}, "run_times": {"this_property": ["r²SCAN single point with band energies, 5 runs (10 atoms, 400 k-points, spin-polarised): from 34 s (bands at 112 k-points) to 67 s (bands at 320 k-points) on 16 vCPUs, summing to 4.3 min.", "BoltzTraP2, band interpolation and Boltzmann transport, 3 runs (10 atoms, 15 bands): from 5 s (112 irreducible k-points) to 8 s (770 irreducible k-points) on 4 vCPUs (AMD EPYC), summing to 18 s.", "Together these used 70 vCPU-minutes."]}}